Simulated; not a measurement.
{"formula": "La2Fe2O5S2", "space_group": "C2/m", "property": "magnetic ordering temperature, exchange couplings and magnons", "method": {"name": "r²SCAN fit to collinear orders' energies, with a classical Monte Carlo", "program": "The DFT code and UppASD 6.0.2", "known_error": "On insulators in our tests, it came within a quarter of the measured ordering temperature for 8 of 17, and was mostly too high."}, "notes": ["The couplings are from the energies of collinear orders, with the relaxed crystal held. 15 runs were made, in cells of up to 22 atoms. The k-meshes have 24 to 50 points.", "The Curie–Weiss temperature is much rougher than an ordering temperature, and can have the wrong sign where couplings compete.", "A coupling's neighbours are the number of such pairs that an atom of its first site has, on average.", "With the same couplings, quantum spins S would have mean-field and Curie–Weiss temperatures (S + 1)/S times as large as these classical ones.", "For Cr, Mn, Fe and Ni, r²SCAN's couplings are about 1.2 to 2.2 times too strong (judging by Alaei et al., arXiv:2504.15764). Classical spins order too low, which partly hides that in the temperature.", "The remaining notes are on the crystal's structure and ground state.", "r²SCAN can choose the wrong magnetic order, or give one to a crystal that really has none."], "caution": "Some of these results are doubtful; see the notes after them.", "structure": {"cell": {"a": 5.545, "b": 5.571, "c": 12.201, "beta": 94.72}, "sites": [["La", "4i", 0.4374, 0, 0.6955], ["Fe", "4i", 0.0287, 0, 0.1442], ["O", "2a", 0, 0, 0], ["O", "8j", 0.2129, 0.2523, 0.8013], ["S", "4i", 0.0797, 0, 0.4257]], "relaxed_in": "r²SCAN", "starting_structure": "a calculated one from the Alexandria database"}, "values": {"neel_temperature_K": 407, "mean_field_temperature_K": 1550, "curie_weiss_temperature_K": -1730, "model_keeps_the_order": true, "magnon_bandwidth_meV": 156, "fastest_magnon_speed_km_per_s": 43, "mean_spins_with_what_they_induce_μB": {"Fe": 5.0}, "chief_couplings": [{"pair": "Fe–Fe", "distance_Å": 3.51, "neighbours": 1, "spins": "opposed", "J_meV": -260.7}, {"pair": "Fe–Fe", "distance_Å": 3.93, "neighbours": 4, "spins": "opposed", "J_meV": -40.7}, {"pair": "Fe–Fe", "distance_Å": 5.25, "neighbours": 2, "spins": "parallel", "J_meV": -5.3}, {"pair": "Fe–Fe", "distance_Å": 5.54, "neighbours": 2, "spins": "parallel", "J_meV": -5.8}, {"pair": "Fe–Fe", "distance_Å": 6.54, "neighbours": 1, "spins": "opposed", "J_meV": -0.7}]}, "ground_state": {"method": "r²SCAN", "program": "dft", "energy_above_hull_meV_per_atom": 166, "magnetic_order": "antiferromagnetic"}, "notes_on_the_results": {"notes": ["They are fitted to E = −Σ J e·e over pairs of unit vectors, so a positive J favours parallel spins. There are 6 couplings, out to 8.7 Å, which take in those of longer bonds. Of the couplings, 1 is too small to tell from none, and taken as none. The fit has no separate term for 4 bonds within that reach, the shortest at 5.28 Å, so their couplings are either missing or taken in by others. The fit misses the energies by 0.15 meV per spin, where those energies span 420 meV per spin.", "All of one atom's couplings add up to: Fe +402 meV. In such a sum each counts as positive where it favours this order. In the model, parallel spins lie 424 meV per spin above this order, with the structure held.", "In the model this order is stable against every small turn, so no spiral, canting or other order lies lower.", "In one direction its order has next to no stiffness, since its layers or chains are hardly coupled or since couplings cancel, and a lone layer or chain of such spins never quite orders. So the Monte Carlo's figure is only an estimate: the temperature at which the order spreads across the finite sample that was simulated, or across one of its layers. Whether and where the real crystal orders would depend on its anisotropy and on quantum fluctuations, which are left out.", "The magnons are from linear spin-wave theory without anisotropy. The long waves' speed in the slowest direction couldn't be settled.", "The remaining notes are on the crystal's structure and ground state.", "Without a U, the gap in r²SCAN of a compound with moments on an open d shell can be several times too narrow."]}, "run_times": {"this_property": ["r²SCAN single point, 8 runs (spin-polarised): from 10 s (11 atoms, 50 k-points) to 27 s (22 atoms, 24 k-points) on 4 vCPUs (AMD EPYC), summing to 2.4 min.", "r²SCAN single point, 7 runs (22 atoms, spin-polarised): from 8 s (24 k-points) to 11 s (32 k-points) on 16 vCPUs (AMD EPYC), summing to 66 s.", "UppASD, classical Heisenberg Monte Carlo temperature scan with the model's ground state and spin waves (4 spins and 20 couplings per cell, supercells of some thousands of spins): 55 s on 16 vCPUs (AMD EPYC).", "Together these used 42 vCPU-minutes."]}}